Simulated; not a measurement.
{"formula": "TlGaCl4", "space_group": "Pnma", "property": "Bader charges", "method": {"name": "r²SCAN+rVV10, with Bader's analysis of the density", "program": "our DFT code", "known_error": "In our tests on over 100 crystals, our DFT code's and VASP's mean charges of an element differed by 0.01 e in the median, and by about 0.3 e at most, in perchlorates, where our DFT code's match a calculation with all the electrons."}, "notes": ["A Bader charge is not an oxidation state: in a salt it's usually smaller, and in an alloy it also counts how the atoms share the space.", "Our own script averages the atoms' charges, and gives any maximum of the density on a bond between two like atoms of a non-metal or metalloid to those atoms.", "The values leave out spin–orbit coupling.", "The remaining notes are on the crystal's structure and ground state.", "Without spin–orbit coupling, the gap in r²SCAN+rVV10 of a halide of Tl or Pb is typically about 10% too narrow.", "With spin–orbit coupling a gap in r²SCAN+rVV10 is usually too narrow, so it needn't be nearer the real one than the gap without."], "values": {"mean_charges_e": {"Tl": 0.81, "Ga": 1.66, "Cl": -0.62}, "mean_basin_volumes_Å3": {"Tl": 32.8, "Ga": 10.6, "Cl": 31.8}}, "structure": {"cell": {"a": 10.564, "b": 6.959, "c": 9.275}, "sites": [["Tl", "4c", 0.1923, 0.25, 0.2113], ["Ga", "4c", 0.066, 0.25, 0.6869], ["Cl", "4c", 0.2409, 0.25, 0.5625], ["Cl", "4c", 0.3971, 0.25, 0.9471], ["Cl", "8d", 0.0675, -0.0016, 0.8275]], "relaxed_in": "r²SCAN+rVV10", "starting_structure": "a calculated one from the Materials Project"}, "ground_state": {"method": "r²SCAN+rVV10", "program": "our DFT code", "energy_above_hull_meV_per_atom": 0, "magnetic_order": "none"}, "run_times": {"this_property": ["Our DFT code, r²SCAN+rVV10 single point with Bader charges (24 atoms, 60 k-points): 22 s on 16 vCPUs (AMD EPYC)."]}}